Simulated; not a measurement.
{"formula": "WB", "space_group": "I4_1/amd", "property": "relaxed structure and ground state", "method": {"name": "rVV10", "program": "VASP 6.6.1", "in_general": "The crystal is relaxed with density functional theory in VASP, a plane-wave PAW code, using rVV10, a nonlocal van der Waals functional, with spin. DFT starts from a learned potential's guess (PET-MAD or PET-OMat) where that lies near the starting structure, and from the starting structure too where the guess goes far. A few collinear magnetic orders are tried wherever a moment survives, and the relaxation keeps the starting symmetry unless such an order lowers it. All this is at 0 K, for perfectly ordered crystals, without zero-point energy, spin–orbit coupling or a Hubbard U. VASP gives the energies, forces and stresses, and our own optimiser moves the atoms and the cell, with the stress corrected for the finite cutoff."}, "structure": {"origin_choice": 2, "cell": {"a": 3.156, "c": 17.079}, "sites": [["W", "8e", 0, 0.25, 0.0719], ["B", "8e", 0, 0.25, 0.2191]], "relaxed_in": "rVV10", "starting_structure": "a measured one from the Crystallography Open Database", "before_relaxation": {"space_group": "I4_1/amd", "origin_choice": 2, "cell": {"a": 3.115, "c": 16.93}, "sites": [["W", "8e", 0, 0.25, 0.072], ["B", "8e", 0, 0.25, 0.227]]}}, "values": {"volume_Å3_per_atom": 10.63, "density_g_per_cm3": 15.2, "formation_energy_eV_per_atom": -0.304, "band_gap_eV": 0.0, "magnetic_order": "none"}, "measured": ["Measured at an unlisted temperature: a = 3.115 Å and c = 16.930 Å (Wyckoff, Crystal Structures, volume 1, 1963; COD 9008954). The relaxed volume is 3.5% larger. In the measured cell, the relaxed fractional coordinates put every atom within 0.14 Å of its measured place. One B atom's 2 nearest B in the measured crystal lie at a mean of 1.74 Å, and in the relaxed one the same atoms lie at a mean of 1.90 Å. Either the calculation or the measurement may be at fault, since published coordinates are often much less sure than the cell."], "notes_on_the_results": {"notes": ["Relaxed WB: space group I4_1/amd, 8 atoms in the primitive cell, 10.63 Å³ per atom, 15.20 g/cm³", "Neighbours: W has 7 B (4 at 2.34, 2 at 2.36 and 1 at 2.51 Å) and 10 W (4 at 2.88, 2 at 2.92 and 4 at 3.16 Å). B has 2 B at 1.90 Å (112° apart) and 7 W (4 at 2.34, 2 at 2.36 and 1 at 2.51 Å).", "Formation energy: −0.304 eV per atom, from bcc W (space group Im-3m) and α-rhombohedral B (space group R-3m).", "Magnetism: no moments. No lower state came from starting with parallel spins.", "Band gap (rVV10): none, so it is a metal. The density of states at the Fermi level, averaged over about 0.1 eV, is 0.31 per eV per atom."]}, "run_times": {"this_calculation": ["VASP, rVV10 single point, 4 runs (8 atoms): from 25 s (64 k-points, spin-polarised, light settings) to 51 s (675 k-points) on 16 vCPUs (Intel Xeon), summing to 2.4 min.", "The learned potential PET-OMat, finite-difference Hessian to precondition DFT's relaxation, 2 runs (8 atoms): 10 to 11 s each on 4 vCPUs (AMD EPYC).", "VASP, rVV10 relaxation, 2 runs (8 atoms, 4 steps): 1.8 min (256 k-points) and 3.0 min (675 k-points) on 16 vCPUs.", "VASP, rVV10 single point with band energies (8 atoms, 675 k-points, bands at 152 k-points): 71 s on 16 vCPUs (Intel Xeon).", "Together these used 2.3 vCPU-hours."]}}